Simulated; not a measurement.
{"formula": "LaYIn6", "space_group": "P4/mmm", "property": "relaxed structure and formation energy", "method": {"name": "r²SCAN", "program": "dft", "known_error": "On alloys and other crystals with few anions or none in our tests, it missed measured formation enthalpies by 0.05 eV per atom and volumes by 1.5% on average. Its competing phases and elements may have used one too. Put on one zero, their energies agreed within 0.13 meV per atom in nine of ten, but about one magnetic run in fifty ended in another state."}, "notes": ["A learned potential took the relaxation's first steps, and DFT finished it. No distortion of lower symmetry was looked for, except any that an order of spins or orbitals brings, so the crystal may be unstable against one.", "The hull is built from a list of measured and predicted phases of these elements, in the same method. Most of those were relaxed by a learned potential and then loosely by DFT, which in a few left the potential's cell as it was.", "In our tests the cohesive energies of 22 transition metals missed by 0.4 eV per atom on average, and a compound carries its elements' errors in proportion.", "The states at the Fermi level are averaged over about 0.1 eV.", "A label such as In1 counts that element's sites, in the structure's order.", "Our list of phases has no other structure of this formula, so none was compared.", "The relaxed crystal is itself among the listed phases, one from the Materials Project."], "structure": {"cell": {"a": 4.697, "c": 9.362}, "sites": [["La", "1a", 0, 0, 0], ["Y", "1b", 0, 0, 0.5], ["In", "1c", 0.5, 0.5, 0], ["In", "1d", 0.5, 0.5, 0.5], ["In", "4i", 0, 0.5, 0.2574]], "relaxed_in": "r²SCAN", "before_relaxation": {"source": "a calculated one from the Materials Project", "space_group": "P4/mmm", "cell": {"a": 4.713, "c": 9.337}, "sites": [["La", "1a", 0, 0, 0], ["Y", "1b", 0, 0, 0.5], ["In", "1c", 0.5, 0.5, 0], ["In", "1d", 0.5, 0.5, 0.5], ["In", "4i", 0, 0.5, 0.2571]]}}, "values": {"formation_energy_eV_per_atom": -0.56, "energy_above_hull_meV_per_atom": 3, "cohesive_energy_eV_per_atom": 3.37, "band_gap_eV": 0.0, "states_at_fermi_level_per_eV_per_atom": 0.51, "unenhanced_sommerfeld_coefficient_mJ_per_K2_per_mol_of_atoms": 1.2, "density_g_per_cm3": 7.37, "volume_Å3_per_atom": 25.81, "magnetic_order": "none", "dimensions_of_bonding": 3, "is_polar": false, "nearest_neighbours_Å": {"In–In": 3.27, "Y–In": 3.27, "La–In": 3.32}, "neighbours": {"La": "12 In (4 at 3.32 and 8 at 3.37 Å) [cuboctahedron]", "Y": "12 In (8 at 3.27 and 4 at 3.32 Å) [cuboctahedron]", "In1": "4 La at 3.32 Å and 8 In at 3.37 Å [cuboctahedron]", "In2": "8 In at 3.27 Å and 4 Y at 3.32 Å [cuboctahedron]", "In3": "2 Y at 3.27 Å, 8 In (2 at 3.27, 4 at 3.32 and 2 at 3.37 Å) and 2 La at 3.37 Å [cuboctahedron]"}, "lowest_mixture_of_other_formulas": [{"formula": "YIn3", "space_group": "Pm-3m", "share_of_atoms": 0.5, "formation_energy_eV_per_atom": -0.528, "structure_is_from": "the Materials Project"}, {"formula": "LaIn3", "space_group": "P6_3/mmc", "share_of_atoms": 0.5, "formation_energy_eV_per_atom": -0.598, "structure_is_by_analogy": true}], "energy_above_that_mixture_meV_per_atom": 3}, "notes_on_the_results": {"notes": ["The formation energy is relative to double hcp La, hcp Y (ferromagnetic in r²SCAN, unlike the real metal; the moments lower it by about 40 meV per atom) and tetragonal In.", "No moments survive from a start with parallel spins."]}, "run_times": {"relaxation_and_ground_state": ["The learned potential PET-MAD, first guess at the structure, which DFT may not use (8 atoms): 25 s on 4 vCPUs (Intel Xeon).", "r²SCAN single point, 4 runs (8 atoms): from 11 s (192 k-points, light settings) to 18 s (432 k-points) on 4 vCPUs (AMD EPYC), summing to 57 s.", "r²SCAN relaxation (8 atoms, 192 k-points, 4 steps): 17 s on 4 vCPUs (AMD EPYC).", "r²SCAN single point with band energies (8 atoms, 216 k-points, bands at 121 k-points): 8 s on 16 vCPUs (AMD EPYC).", "Together these used 8.7 vCPU-minutes."]}}